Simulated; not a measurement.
{"material": "amorphous SiO₂/largely crystalline HfO₂ with an oxide layer of Tm, at 3.6×10¹⁴ cations/cm²", "family": "thinner and thicker dipole layers between amorphous silica and largely crystalline hafnia", "design": {"dopant": "Tm", "codopant": null, "share": 50, "cations": 4}, "added_cations_1e14_per_cm2": {"Tm": 3.63}, "method": "Learned potentials made this structure. NEP89 quenched the two films, and PET-MAD relaxed them, and then, with every mass set to 25 u, melted the middle of the stack at 5000 K, held it at 3200 K for 4.5 ps, cooled it to 1400 K in 9 ps and then to 100 K, and relaxed it. r²SCAN in our DFT code at 500 eV (PAW, Γ point, dipole correction) then relaxed it for up to 12 steps, towards 0.12 eV/Å. Atoms tagged 0 stayed where the potentials put them, and those tagged 2 moved as one body. The undoped stacks' and crystalline oxides' values were calculated beforehand in our DFT code, with the same PAW files. A threshold shift is the vacuum step of a blank, which is the same stack with a layer of HfO₂, less this stack's. The learned potential is poor for open 4f shells, so it melted Lu in place of Tm, and only the DFT relaxation tells the two apart. There Tm is trivalent, with its 4f electrons held in the core, so their levels are left out of the gap. The blank's layer has as many cations as this one. What HSE06 adds to the blank is taken from a blank with eight. No cell was tested for whether bonds still join the silica to the hafnia.", "check_against_measurements": "At this dose the method failed its check. With La, Al and Y, mean shifts from the blank were 0.165 V off, where predicting no shift gives 0.166, though the three came out in the measured order. From the stack with no layer, which wasn't the check's zero, they were 0.05 V off. The measured values were interpolated or scaled from other doses, and the other elements and quantities are unchecked at this one. No measured shift was compared for Tm.", "limits": "There is no silicon channel, gate metal or fixed charge, and the layer was put at the interface by hand. The potentials have no explicit long-range electrostatics. PET-MAD's energies favour large dipoles more than r²SCAN's do, so it probably exaggerates differences between layers. The slab's free faces can set its gap. The melt's height is fixed by an assumed volume for each oxide, which the added thickness mostly repeats.", "note": "This is one small glass. Its step scatters from glass to glass by 0.6 to 1.2 V, depending on the layer, so only the mean of many is a prediction. A state's shares are as our DFT code divides it among the atoms, and another division would give other shares.", "caution": "Some of these results are doubtful; see the notes after them.", "zero_of_the_shifts": "The blank only adds HfO₂ to HfO₂, which should shift nothing, yet its vacuum step lies 0.21 ± 0.05 V from that of the stack with no layer, for an unknown cause. So the zero of these shifts is unsure by about that much, and those from the blank were mostly more negative than the measured ones. This layer's mean shift is negative from the blank and positive from the stack with no layer, so the calculation doesn't show which way it moves a threshold.", "threshold_shift_of_all_cells_V": {"mean": -0.012, "standard_error": 0.068, "cells": 128, "mean_from_the_stack_with_no_layer": 0.201}, "r2SCAN": {"vacuum_step_hafnia_less_silica_eV": -0.236, "slab_gap_eV": 3.948, "highest_filled_state_shares": {"O": 0.95, "Si": 0.0, "Hf": 0.04, "Tm": 0.0}, "lowest_empty_state_shares": {"O": 0.62, "Si": 0.37, "Hf": 0.0, "Tm": 0.01}, "threshold_shift_V": -1.186, "largest_force_left_eV_per_angstrom": 0.105, "dopants": {"Tm": {"effective_coordination_number": 5.07, "oxygen_bond_angstrom": 2.203, "share_of_its_oxygens_on_Si": 0.59, "share_of_its_oxygens_on_Hf": 0.47}}, "Si_O_Si_bridges": 41, "oxygens_on_one_Si": 13, "O_O_bonds": 0}, "HSE06_on_that_structure": {"vacuum_step_hafnia_less_silica_eV": -0.32, "slab_gap_eV": 4.895}, "structure_from_the_learned_potentials": {"cell_angstrom": [10.5, 10.5, 28.0], "elements": "O Si Si Si O O O Si O O O O O O O Si O O Si Si O O Si O O Si O O Si O Si O Si O Si O O O Si O O O O O Si Si O O O Si O O O O Si O O Si O O O O O Si O Si O Si Si Si O O O O Hf O O O Hf Hf O Hf O Hf Hf O O Hf O O O O Hf O O O O Hf Hf O O O Hf O O Hf O O O O Hf O Hf Hf O O Hf Hf Hf O O O O O O O O O Hf O O Hf Hf Hf Hf O O O O Hf O O O O O O Tm O Tm Tm O O Tm O", "tags": "0001010110010101001110110111000101111000000100001001010101111010110001011212121111122222121211121222222211212221121212112122121111212212112221111111111111", "positions_angstrom": [[7.743, 0.365, 5.618], [9.655, 6.299, 8.237], [7.18, 1.645, 6.493], [8.61, 6.616, 11.104], [1.966, 5.513, 5.82], [2.42, 3.283, 9.729], [10.245, 7.582, 7.452], [2.022, 9.492, 10.325], [2.529, 0.5, 10.776], [6.762, 8.245, 5.424], [7.498, 1.3, 8.071], [0.763, 2.047, 11.44], [8.402, 5.485, 7.586], [7.373, 10.196, 10.143], [0.429, 5.288, 8.158], [10.147, 8.998, 11.963], [3.124, 0.401, 6.844], [3.268, 7.054, 7.582], [8.693, 6.122, 14.072], [2.988, 5.782, 14.69], [7.161, 6.201, 10.581], [9.973, 4.476, 5.867], [5.671, 6.734, 10.951], [2.617, 6.478, 13.252], [5.882, 6.712, 7.411], [5.57, 6.276, 13.84], [9.074, 5.922, 12.44], [8.599, 8.338, 11.533], [1.796, 0.036, 7.714], [5.55, 1.588, 6.294], [4.544, 6.226, 8.169], [0.392, 9.463, 10.608], [3.195, 3.532, 8.261], [9.539, 6.621, 9.814], [2.203, 0.829, 16.041], [10.064, 10.193, 13.014], [6.826, 3.187, 15.36], [1.057, 1.199, 8.609], [6.973, 10.341, 8.62], [4.412, 6.795, 5.284], [4.245, 4.676, 7.787], [9.366, 8.758, 5.432], [4.045, 2.17, 8.37], [5.181, 6.018, 12.27], [7.913, 9.271, 6.013], [8.308, 4.665, 6.189], [7.144, 5.593, 5.385], [2.264, 9.379, 8.76], [2.553, 9.285, 13.527], [2.872, 6.86, 6.005], [5.365, 10.351, 8.262], [4.668, 6.43, 9.748], [7.734, 9.245, 7.661], [2.689, 8.276, 11.168], [6.051, 6.814, 5.799], [2.26, 4.425, 15.161], [7.751, 3.126, 6.163], [7.119, 9.329, 11.468], [9.264, 4.816, 14.818], [0.541, 7.802, 12.566], [5.251, 7.774, 14.239], [1.903, 3.441, 7.249], [8.998, 7.631, 14.542], [0.908, 4.65, 6.726], [0.054, 0.612, 18.894], [2.175, 7.933, 12.703], [0.64, 10.018, 6.743], [0.274, 8.526, 6.252], [4.538, 0.976, 7.412], [1.626, 1.869, 10.101], [1.712, 7.989, 5.614], [5.414, 2.569, 13.185], [5.625, 9.249, 16.873], [2.092, 5.841, 20.894], [8.287, 4.055, 16.436], [10.065, 2.346, 20.688], [3.444, 7.684, 18.465], [2.092, 9.342, 20.897], [9.712, 2.473, 18.624], [4.71, 5.817, 18.567], [4.544, 5.177, 14.571], [9.749, 5.926, 18.585], [5.123, 2.042, 17.0], [3.558, 9.34, 22.295], [6.222, 0.597, 21.193], [7.338, 2.348, 20.895], [4.81, 5.846, 20.711], [6.222, 7.595, 21.193], [2.286, 2.079, 17.087], [4.853, 0.594, 22.667], [0.806, 5.968, 17.185], [7.668, 4.097, 22.712], [6.833, 0.659, 16.851], [8.391, 6.068, 16.95], [3.307, 4.346, 18.061], [7.335, 9.347, 20.898], [7.075, 5.853, 14.092], [3.558, 2.34, 22.295], [8.815, 2.345, 22.276], [10.107, 7.596, 22.642], [7.667, 0.598, 22.71], [10.063, 5.844, 20.688], [3.557, 5.84, 22.293], [4.81, 9.346, 20.712], [8.6, 7.582, 18.923], [4.823, 2.754, 14.951], [2.41, 7.59, 22.711], [6.117, 0.371, 18.96], [2.41, 4.09, 22.711], [4.853, 7.592, 22.668], [0.978, 0.59, 21.176], [5.704, 0.72, 15.003], [1.846, 7.75, 17.265], [0.978, 4.09, 21.173], [8.249, 0.702, 15.305], [2.41, 0.59, 22.716], [4.199, 2.489, 18.637], [8.815, 5.844, 22.275], [1.523, 4.036, 17.029], [0.715, 4.006, 19.022], [10.108, 4.092, 22.644], [5.952, 7.621, 19.1], [10.106, 0.595, 22.643], [4.853, 4.094, 22.669], [5.754, 6.174, 16.985], [4.811, 2.347, 20.712], [8.643, 4.263, 18.63], [0.29, 8.942, 16.856], [9.788, 9.254, 18.583], [0.696, 7.706, 19.061], [2.093, 2.339, 20.897], [7.101, 7.615, 17.445], [0.977, 7.591, 21.173], [8.814, 9.345, 22.275], [4.518, 9.563, 18.646], [7.337, 5.846, 20.896], [10.196, 3.201, 16.734], [5.644, 4.068, 19.102], [7.668, 7.595, 22.71], [6.222, 4.096, 21.194], [10.063, 9.345, 20.688], [2.87, 9.893, 16.587], [8.038, 2.051, 17.645], [3.451, 0.646, 19.027], [8.22, 9.478, 17.226], [2.878, 7.009, 15.725], [9.579, 9.62, 15.191], [5.903, 8.324, 11.194], [7.21, 1.548, 13.701], [1.514, 0.832, 13.109], [7.087, 10.198, 12.741], [0.813, 0.615, 15.219], [4.392, 9.498, 14.982], [3.145, 1.325, 14.723]]}, "structure_after_r2SCAN": {"cell_angstrom": [10.5, 10.5, 28.0], "elements": "O Si Si Si O O O Si O O O O O O O Si O O Si Si O O Si O O Si O O Si O Si O Si O Si O O O Si O O O O O Si Si O O O Si O O O O Si O O Si O O O O O Si O Si O Si Si Si O O O O Hf O O O Hf Hf O Hf O Hf Hf O O Hf O O O O Hf O O O O Hf Hf O O O Hf O O Hf O O O O Hf O Hf Hf O O Hf Hf Hf O O O O O O O O O Hf O O Hf Hf Hf Hf O O O O Hf O O O O O O Tm O Tm Tm O O Tm O", "tags": "0001010110010101001110110111000101111000000100001001010101111010110001011212121111122222121211121222222211212221121212112122121111212212112221111111111111", "positions_angstrom": [[7.743, 0.365, 5.618], [9.655, 6.299, 8.237], [7.18, 1.645, 6.493], [8.479, 6.691, 11.086], [1.966, 5.513, 5.82], [2.422, 3.303, 9.717], [10.245, 7.582, 7.452], [1.942, 9.557, 10.319], [2.46, 0.563, 10.754], [6.762, 8.245, 5.424], [7.498, 1.3, 8.071], [0.662, 2.15, 11.351], [8.402, 5.485, 7.586], [7.327, 10.259, 10.15], [0.429, 5.288, 8.158], [9.989, 9.103, 11.901], [3.124, 0.401, 6.844], [3.268, 7.054, 7.582], [8.413, 6.356, 14.084], [2.683, 6.012, 14.778], [7.024, 6.298, 10.559], [9.973, 4.476, 5.867], [5.544, 6.834, 10.962], [2.378, 6.625, 13.296], [5.882, 6.712, 7.411], [5.263, 6.514, 13.865], [8.816, 6.026, 12.474], [8.461, 8.421, 11.473], [1.796, 0.036, 7.714], [5.55, 1.588, 6.294], [4.544, 6.226, 8.169], [0.302, 9.567, 10.572], [3.195, 3.532, 8.261], [9.442, 6.633, 9.808], [1.713, 1.09, 16.032], [9.838, 10.301, 12.931], [6.344, 3.442, 15.28], [1.057, 1.199, 8.609], [6.973, 10.341, 8.62], [4.412, 6.795, 5.284], [4.245, 4.676, 7.787], [9.366, 8.758, 5.432], [4.045, 2.17, 8.37], [4.992, 6.173, 12.287], [7.913, 9.271, 6.013], [8.308, 4.665, 6.189], [7.144, 5.593, 5.385], [2.264, 9.379, 8.76], [2.216, 9.44, 13.501], [2.872, 6.86, 6.005], [5.365, 10.351, 8.262], [4.586, 6.478, 9.738], [7.734, 9.245, 7.661], [2.578, 8.355, 11.197], [6.051, 6.814, 5.799], [1.974, 4.634, 15.234], [7.751, 3.126, 6.163], [6.996, 9.426, 11.484], [8.926, 5.062, 14.882], [0.338, 7.867, 12.469], [4.867, 8.008, 14.218], [1.903, 3.441, 7.249], [8.779, 7.873, 14.44], [0.908, 4.65, 6.726], [-0.54, 0.902, 18.94], [1.95, 8.049, 12.691], [0.64, 10.018, 6.743], [0.274, 8.526, 6.252], [4.538, 0.976, 7.412], [1.593, 1.91, 10.078], [1.712, 7.989, 5.614], [4.846, 2.756, 13.168], [5.079, 9.511, 16.913], [1.388, 6.152, 20.914], [7.776, 4.336, 16.408], [9.361, 2.657, 20.707], [2.824, 7.971, 18.48], [1.389, 9.653, 20.917], [9.123, 2.759, 18.635], [4.095, 6.102, 18.596], [4.243, 5.423, 14.626], [9.161, 6.221, 18.574], [4.581, 2.342, 16.946], [2.854, 9.651, 22.314], [5.519, 0.908, 21.212], [6.634, 2.66, 20.915], [4.106, 6.158, 20.73], [5.519, 7.906, 21.212], [1.722, 2.346, 17.06], [4.149, 0.905, 22.687], [0.258, 6.234, 17.164], [6.965, 4.408, 22.731], [6.304, 0.934, 16.83], [7.854, 6.387, 16.921], [2.718, 4.602, 18.106], [6.631, 9.658, 20.917], [6.783, 6.168, 14.162], [2.854, 2.651, 22.314], [8.111, 2.657, 22.295], [9.403, 7.907, 22.662], [6.963, 0.91, 22.73], [9.36, 6.156, 20.707], [2.853, 6.152, 22.312], [4.106, 9.657, 20.731], [8.002, 7.873, 18.94], [4.317, 3.07, 14.942], [1.706, 7.901, 22.73], [5.442, 0.734, 18.96], [1.706, 4.402, 22.73], [4.15, 7.903, 22.687], [0.274, 0.902, 21.195], [5.223, 0.93, 14.987], [1.269, 8.006, 17.259], [0.274, 4.402, 21.192], [7.757, 0.985, 15.285], [1.706, 0.901, 22.735], [3.666, 2.745, 18.624], [8.111, 6.156, 22.294], [0.975, 4.304, 17.038], [0.094, 4.314, 19.02], [9.405, 4.403, 22.663], [5.318, 7.924, 19.126], [9.402, 0.906, 22.663], [4.15, 4.405, 22.688], [5.183, 6.446, 17.038], [4.107, 2.658, 20.731], [8.05, 4.557, 18.569], [-0.249, 9.255, 16.862], [9.204, 9.546, 18.582], [0.082, 7.992, 19.051], [1.389, 2.65, 20.916], [6.511, 7.898, 17.501], [0.274, 7.903, 21.192], [8.11, 9.656, 22.295], [3.885, 9.867, 18.656], [6.633, 6.157, 20.915], [9.657, 3.438, 16.748], [5.037, 4.368, 19.128], [6.964, 7.906, 22.729], [5.519, 4.407, 21.213], [9.359, 9.656, 20.707], [2.366, 10.16, 16.595], [7.469, 2.33, 17.632], [2.82, 0.948, 19.012], [7.652, 9.764, 17.229], [2.444, 7.255, 15.773], [9.12, 9.909, 15.13], [5.779, 8.432, 11.175], [6.675, 1.754, 13.666], [1.234, 0.976, 13.091], [6.922, 10.338, 12.732], [0.367, 0.83, 15.152], [3.936, 9.696, 15.032], [2.69, 1.56, 14.74]]}, "notes_on_the_results": {"known_limit": "Where our DFT code holds a lanthanide's 4f shell in the core, it uses pslibrary's PAW files with an added f projector. That projector was set by agreement with VASP, so a repeat in VASP isn't wholly independent. "}, "run_times": ["melt and quench of 2 cells with the learned potential PET-MAD, 64 runs (154 atoms): 1,906 to 5,126 s each on 4 vCPUs (AMD EPYC, Intel Xeon).", "r²SCAN relaxation in our DFT code, 128 runs (154 atoms): 114 to 823 s each on 16 vCPUs (AMD EPYC, Intel Xeon).", "HSE06 single point in our DFT code, 4 runs (154 atoms): 477 to 564 s each on 16 vCPUs (AMD EPYC)."]}